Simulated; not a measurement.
{"formula": "Fe4Rh2Pd2Pt", "space_group": "C2/m", "property": "relaxed structure and formation energy", "method": {"name": "r²SCAN", "program": "dft", "known_error": "On magnetic metals in our tests, it missed measured formation enthalpies by 0.08 eV per atom and volumes by 2% on average. Its competing phases and elements may have used any of our builds. Put on one zero, their energies agreed within 0.13 meV per atom in nine of ten, but about one magnetic run in fifty ended in another state."}, "notes": ["A learned potential took the relaxation's first steps, and DFT finished it. No distortion of lower symmetry was looked for, except any that an order of spins or orbitals brings, so the crystal may be unstable against one.", "The values with spin–orbit coupling rest on a further run, with no atom moved and the spins started along c. All the others leave it out.", "The hull is built from a list of measured and predicted phases of these elements, in the same method. Most of those were relaxed by a learned potential and then loosely by DFT, which in a few left the potential's cell as it was.", "In our tests the cohesive energies of 22 transition metals missed by 0.4 eV per atom on average, and a compound carries its elements' errors in proportion.", "The states at the Fermi level are averaged over about 0.1 eV.", "A label such as Fe1 counts that element's sites, in the structure's order.", "Our list of phases has no other structure of this formula, so none was compared.", "r²SCAN puts the magnetic metals Cr, Fe and Co too low in energy beside many of their compounds, so one that has been made can seem unstable, most of all where that element is among its competing phases. In our tests, the formation energies of CoSb, Co₂P, Zr₂Co, HfCo₂, FeGe, FeSi and Cr₃Si lay about 0.1 to 0.2 eV per atom above measured ones, but those of Pt's alloys with Cr or Fe (CrPt₃, FePt, FePt₃ and Fe₃Pt) lay about as far below.", "The magnetic orders were compared without spin–orbit coupling, which is strong on Rh, and can change which is lowest.", "r²SCAN can give a metal moments that are too large, or that the real one lacks, and can choose the wrong order."], "structure": {"cell": {"a": 11.728, "b": 3.663, "c": 6.085, "beta": 108.59}, "sites": [["Fe", "4i", 0.2271, 0, 0.334], ["Fe", "4i", 0.4466, 0, 0.6697], ["Rh", "4i", 0.1126, 0, 0.6525], ["Pd", "4i", 0.332, 0, 0.9915], ["Pt", "2a", 0, 0, 0]], "relaxed_in": "r²SCAN", "before_relaxation": {"source": "a calculated one from the Alexandria database", "space_group": "C2/m", "cell": {"a": 11.648, "b": 3.738, "c": 6.092, "beta": 108.42}, "sites": [["Fe", "4i", 0.2263, 0, 0.3352], ["Fe", "4i", 0.4459, 0, 0.6687], ["Rh", "4i", 0.1123, 0, 0.6518], ["Pd", "4i", 0.3329, 0, 0.9931], ["Pt", "2a", 0, 0, 0]]}}, "values": {"formation_energy_eV_per_atom": -0.139, "energy_above_hull_meV_per_atom": 95, "cohesive_energy_eV_per_atom": 4.96, "band_gap_eV": 0.0, "states_at_fermi_level_per_eV_per_atom": 0.59, "unenhanced_sommerfeld_coefficient_mJ_per_K2_per_mol_of_atoms": 1.39, "density_g_per_cm3": 11.22, "volume_Å3_per_atom": 13.77, "magnetic_order": "ferromagnetic", "kind_of_order_is_decided_in_this_method": true, "net_moment_μB_per_formula_unit": 15.53, "formation_energy_with_spin_orbit_eV_per_atom": -0.134, "band_gap_with_spin_orbit_eV": 0.0, "states_at_fermi_level_with_spin_orbit_per_eV_per_atom": 0.59, "dimensions_of_bonding": 3, "is_polar": false, "nearest_neighbours_Å": {"Fe–Rh": 2.61, "Fe–Pd": 2.62, "Fe–Pt": 2.64}, "neighbours": {"Fe1": "3 Rh (2 at 2.61 and 1 at 2.69 Å), 3 Pd (2 at 2.62 and 1 at 2.74 Å), 5 Fe (2 at 2.65 and 3 at 2.73 Å) and 1 Pt at 2.79 Å [cuboctahedron]", "Fe2": "4 Rh (2 at 2.61 and 2 at 2.70 Å), 2 Pt at 2.64 Å, 2 Pd at 2.70 and 2.75 Å and 4 Fe (3 at 2.73 and 1 at 2.74 Å) [cuboctahedron]", "Rh": "7 Fe (4 at 2.61, 1 at 2.69 and 2 at 2.70 Å), 1 Rh at 2.70 Å, 3 Pd (1 at 2.74 and 2 at 2.75 Å) and 1 Pt at 2.83 Å [cuboctahedron]", "Pd": "5 Fe at 2.62 to 2.75 Å, 2 Pt at 2.68 Å, 2 Pd at 2.68 Å and 3 Rh (1 at 2.74 and 2 at 2.75 Å) [cuboctahedron]", "Pt": "6 Fe (4 at 2.64 and 2 at 2.79 Å), 4 Pd at 2.68 Å and 2 Rh at 2.83 Å [cuboctahedron]"}, "shortest_distances_of_other_pairs_Å": {"Pt–Pt": 3.66}, "lowest_mixture_of_other_formulas": [{"formula": "FeRh", "space_group": "Pm-3m", "share_of_atoms": 0.444, "formation_energy_eV_per_atom": -0.235, "structure_is_from": "the Materials Project"}, {"formula": "FePd2", "space_group": "I4/mmm", "share_of_atoms": 0.333, "formation_energy_eV_per_atom": -0.161, "structure_is_from": "Alexandria"}, {"formula": "FePt", "space_group": "P4/mmm", "share_of_atoms": 0.222, "formation_energy_eV_per_atom": -0.341, "structure_is_from": "the Materials Project"}], "energy_above_that_mixture_meV_per_atom": 95}, "notes_on_the_results": {"notes": ["The formation energy is relative to ferromagnetic bcc Fe, fcc Rh, fcc Pd (ferromagnetic in r²SCAN, unlike the real metal; the moments lower that metal by about 10 meV per Pd atom) and fcc Pt."]}, "run_times": {"relaxation_and_ground_state": ["The learned potential PET-OMat, first guess at the structure, which DFT may not use (9 atoms): 9 s on 4 vCPUs (AMD EPYC).", "r²SCAN single point, 2 runs (9 atoms): 19 s (432 k-points, light settings) and 31 s (72 k-points, spin-polarised) on 4 vCPUs (Intel Xeon).", "r²SCAN single point, 33 runs (spin-polarised): from 9 s (9 atoms, 432 k-points, light settings) to 2.0 min (36 atoms, 144 k-points, light settings) on 16 vCPUs, summing to 14 min.", "r²SCAN relaxation, 7 runs (spin-polarised): from 30 s (9 atoms, 360 k-points, 6 steps) to 75 s (18 atoms, 432 k-points, 4 steps) on 16 vCPUs, summing to 5.8 min.", "r²SCAN single point with band energies, 2 runs (9 atoms, 784 k-points, bands at 244 k-points, spin-polarised): 34 to 46 s each on 16 vCPUs (AMD EPYC).", "r²SCAN single point with density of states (9 atoms, 225 k-points, 1,800-point k-mesh for the density of states, spin-polarised): 19 s on 16 vCPUs (AMD EPYC).", "r²SCAN+SOC single point with density of states (9 atoms, 225 k-points, 1,800-point k-mesh for the density of states): 77 s on 16 vCPUs (AMD EPYC).", "Together these used 6.2 vCPU-hours."]}}